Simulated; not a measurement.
{"formula": "Zr2AlAs", "space_group": "Amm2", "property": "electric field gradients and quadrupole couplings", "method": {"name": "r²SCAN", "program": "dft", "known_error": "In our tests on 74 crystals, 83 quadrupole couplings of various elements lay typically 10% from the measured ones, and within 25% four times in five, though small ones can be far off."}, "notes": ["The gradients are for atoms at rest. Vzz is the tensor's principal value of largest size. A coupling is the size of eQVzz/h, for the isotope's tabulated quadrupole moment Q (Stone, IAEA, INDC(NDS)-0833, 2021). A site's number counts its element's sites in the structure's order."], "caution": "Some of these results are doubtful; see the notes after them.", "values": {"sites": {"Zr1": {"Vzz_1e21_V_per_m2": -8.16, "asymmetry": 0.11, "isotope": "91Zr", "quadrupole_coupling_size_MHz": 34.7, "highest_NQR_line_MHz": 10.4}, "Zr2": {"Vzz_1e21_V_per_m2": 4.94, "asymmetry": 0.55, "isotope": "91Zr", "quadrupole_coupling_size_MHz": 21.0, "highest_NQR_line_MHz": 5.99}, "Al": {"Vzz_1e21_V_per_m2": -1.69, "asymmetry": 0.35, "isotope": "27Al", "quadrupole_coupling_size_MHz": 5.97, "highest_NQR_line_MHz": 1.75}, "As": {"Vzz_1e21_V_per_m2": -4.17, "asymmetry": 0.16, "Vzz_axis": "along b", "isotope": "75As", "quadrupole_coupling_size_MHz": 31.4, "highest_NQR_line_MHz": 15.7}}}, "structure": {"cell": {"a": 3.893, "b": 3.798, "c": 10.214}, "sites": [["Zr", "2a", 0, 0, 0], ["Zr", "2b", 0.5, 0, 0.2941], ["Al", "2a", 0, 0, 0.7327], ["As", "2b", 0.5, 0, 0.5692]], "relaxed_in": "r²SCAN", "starting_structure": "a calculated one from the Alexandria database"}, "ground_state": {"method": "r²SCAN", "program": "dft", "energy_above_hull_meV_per_atom": 93, "magnetic_order": "none"}, "notes_on_the_results": {"notes": ["By Löwdin's projections, As's p orbital along the axis of Vzz holds 1.31 electrons, and the two across it 1.22 each on average. These counts move charge from anions to cations, so they compare only between sites with like neighbours, and to about 0.03 electron. In our tests an imbalance of under 0.2 electron followed the gradient poorly.", "At Zr1, Zr2 and Al, a coarser mesh of k-points may change the gradient by up to a quarter, or by 0.04 × 10²¹ V/m² where it is small."]}, "run_times": {"this_property": ["r²SCAN single point with electric field gradients, 2 runs (4 atoms): 11 s (5,400 k-points) and 29 s (13,440 k-points) on 16 vCPUs (AMD EPYC).", "r²SCAN single point (4 atoms, 2,880 k-points): 29 s on 4 vCPUs (AMD EPYC).", "Together these used 13 vCPU-minutes."]}}